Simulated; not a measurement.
{"formula": "Nd2Te3", "space_group": "Pnma", "property": "relaxed structure and ground state", "method": {"name": "r²SCAN+D3", "program": "our DFT code", "in_general": "The crystal is relaxed with density functional theory in our DFT code, a plane-wave PAW code, using r²SCAN+D3, with spin. That is r²SCAN, a meta-GGA functional, with the D3(BJ) correction for dispersion forces. DFT starts from a learned potential's guess (PET-MAD or PET-OMat) where that lies near the starting structure, and from the starting structure too where the guess goes far. A few collinear magnetic orders are tried wherever a moment survives, and the relaxation keeps the starting symmetry unless such an order lowers it. All this is at 0 K, for perfectly ordered crystals, without zero-point energy, spin–orbit coupling or a Hubbard U. D3 adds an attraction between pairs of atoms, whose strength goes by their elements and their numbers of neighbours. It is used with Becke–Johnson damping and without its three-body term. D4 has one, but its pair terms differ too, since they depend on charges and have other fitted numbers. In the binding between layers, chains or molecules, that difference outweighed the triples in about half of 38 crystals that we compared. For some elements the pairs' strength can change abruptly with the number of neighbours, which put steps of up to 75 meV per atom in the energies of their measured crystals as we scaled the cells. Such steps turned up with Cr, Mn, Fe, Co, Ni, Ge, Mo, Tc, Ru, Pd, In, Sn, W, Re, Tl and Pb, though seldom with some of them.", "caveats": ["Holding 4f in the core leaves false steps in formation energy. Beyond La's own error against measurement, our sesquioxides in plain r²SCAN are bound too weakly by 0.4 eV for each Pr, 0.25 for Nd and 0.1 for Sm, and too strongly by up to 0.1 for Tb to Er and 0.2 for Tm.", "The steps are smaller in alloys. The energy above competing phases mostly cancels these steps. A frozen 4f shell overstates the lanthanides' contraction. In our r²SCAN tests against measured cells, insulators' volumes were typically 2% too large with Pr or Nd and 1 to 2% too small with Dy to Tm, against 0.5% too large with Y, La or Lu.", "Spin–orbit coupling, which is left out, may narrow or close this gap. In our tests on 257 tellurides, pooled over methods from PBE and r²SCAN to hybrids and G₀W₀, it took 0.2 eV off the gap in the median, and up to 0.6.", "Our PAW files hold the 4f electrons of Nd in the core, as those of a trivalent ion, so its 4f moments and levels are left out unless a method treats that shell by name."]}, "notes": ["Nd is calculated as trivalent, with its 4f electrons held in the core, so their moment and levels are left out. Its PAW file is pslibrary's, regenerated by Quantum ESPRESSO 7.5's atomic code with an added f projector that was set by agreement with VASP.", "Holding 4f in the core leaves false steps in formation energy. Beyond La's own error against measurement, our sesquioxides in plain r²SCAN are bound too weakly by 0.4 eV for each Pr, 0.25 for Nd and 0.1 for Sm, and too strongly by up to 0.1 for Tb to Er and 0.2 for Tm. Gd's and Lu's, with 4f in the valence, are 0.15 and 0.2 too weak on that scale. The steps are smaller in alloys. The energy above competing phases mostly cancels these steps. A frozen 4f shell overstates the lanthanides' contraction. In our r²SCAN tests against measured cells, insulators' volumes were typically 2% too large with Pr or Nd and 1 to 2% too small with Dy to Tm, against 0.5% too large with Y, La or Lu."], "values": {"volume_Å3_per_atom": 32.44, "density_g_per_cm3": 6.87, "formation_energy_eV_per_atom": -1.75, "band_gap_eV": 0.16, "least_direct_gap_eV": 0.16, "magnetic_order_without_4f_moments": "none"}, "structure": {"cell": {"a": 12.287, "b": 4.409, "c": 11.975}, "sites": [["Nd", "4c", 0.0163, 0.25, 0.1875], ["Nd", "4c", 0.1961, 0.25, 0.4985], ["Te", "4c", 0.1193, 0.25, 0.9431], ["Te", "4c", 0.2746, 0.25, 0.1982], ["Te", "4c", 0.4571, 0.25, 0.8764]], "relaxed_in": "r²SCAN+D3", "starting_structure": "a measured one from the Crystallography Open Database", "before_relaxation": {"space_group": "Pnma", "cell": {"a": 12.186, "b": 4.387, "c": 11.869}, "sites": [["Nd", "4c", 0.0153, 0.25, 0.1876], ["Nd", "4c", 0.196, 0.25, 0.4993], ["Te", "4c", 0.1196, 0.25, 0.9431], ["Te", "4c", 0.274, 0.25, 0.2], ["Te", "4c", 0.4562, 0.25, 0.8764]]}}, "measured": ["Measured at 153 K: a = 12.186 Å, b = 4.387 Å and c = 11.869 Å (Ijjaali and Ibers, Acta Crystallographica C, 2002; COD 2012921). The relaxed volume is 2.2% larger. In the measured cell, the relaxed fractional coordinates put every atom within 0.03 Å of its measured place."], "notes_on_the_results": {"notes": ["Relaxed Nd₂Te₃: space group Pnma, 20 atoms in the primitive cell, 32.44 Å³ per atom, 6.87 g/cm³", "Neighbours: Nd1 has 7 Te (5 at 3.18, 1 at 3.19 and 1 at 3.27 Å). Nd2 has 8 Te (7 at 3.23 to 3.30 and 1 at 3.72 Å). Te1 has 5 Nd (2 at 3.18, 1 at 3.19 and 2 at 3.23 Å). Te2 has 5 Nd (1 at 3.18, 3 at 3.27 and 1 at 3.72 Å). Te3 has 5 Nd (2 at 3.18, 2 at 3.25 and 1 at 3.30 Å).", "Formation energy: −1.750 eV per atom, from double hcp Nd (space group P6_3/mmc) and trigonal Te (space group P3_121).", "Magnetism: no moments survive from a start with parallel spins. Nd's 4f moment is left out, since its 4f electrons are held in the core.", "Band gap (r²SCAN+D3): 0.16 eV, direct, at Γ. Spin–orbit coupling, which is left out, may narrow or close this gap. In our tests on 257 tellurides, pooled over methods from PBE and r²SCAN to hybrids and G₀W₀, it took 0.2 eV off the gap in the median, and up to 0.6."]}, "run_times": {"this_calculation": ["The learned potential PET-OMat, first guess at the structure, which DFT may not use (20 atoms): 19 s on 4 vCPUs (Intel Xeon).", "Our DFT code, r²SCAN+D3 single point, 3 runs (20 atoms, 20 k-points): from 10 s (light settings) to 50 s (spin-polarised) on 4 vCPUs (AMD EPYC), summing to 77 s.", "Our DFT code, r²SCAN+D3 single point, 2 runs (20 atoms): 13 s (72 k-points) and 21 s (96 k-points) on 16 vCPUs.", "Our DFT code, r²SCAN+D3 relaxation (20 atoms, 32 k-points, 5 steps): 11 s on 16 vCPUs (AMD EPYC).", "Our DFT code, r²SCAN+D3 single point with band energies (20 atoms, 40 k-points, bands at 48 k-points): 26 s on 16 vCPUs (Intel Xeon).", "Our DFT code, r²SCAN+D3 single point with band energies (20 atoms, 40 k-points, bands at 4 k-points): 35 s on 4 vCPUs (Intel Xeon).", "s-dftd3, D3 dispersion energies at several volumes (20 atoms): 1 s on 4 vCPUs (Intel Xeon).", "Together these used 28 vCPU-minutes."]}}